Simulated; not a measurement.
{"formula": "MgTaOsAl", "space_group": "F-43m", "property": "orbital make-up of the electronic states", "method": {"name": "r²SCAN, with Löwdin's projections of the states", "program": "our DFT code", "known_error": "In our tests on 61 crystals, our DFT code and VASP agreed within 0.05 eV on a centre and 1 point on a share nine times in ten, but another choice of orbitals often changes a share by 10 to 60% of itself, and typically moves a centre by 0.1 eV, or by 0.3 for an early metal's d and 0.7 for a metal's p."}, "notes": ["Our DFT code projects the states on free atoms' orbitals, made orthogonal by Löwdin's method, and our own script averages over energy, so counts and shares are approximate.", "A shell's centre is the mean energy of the middle 80% of its filled states, over all its element's atoms, and its marks are the means around their 10% and 90% points. Its count includes its share of the bonds, so a formally empty shell has one too.", "Energies are from the valence-band top, and states are counted down to −12 eV, or −17 for Ta 5d and Al 3p. A shell may have gaps between its marks, so its centre is a mean and needn't be a level. Weight in a distant band can pull a mark far out, and the centre too.", "The shares of the highest filled and the lowest empty state are means over any states that are degenerate with them. Those within 0.3 eV can differ, since a flatter band nearby can outweigh that state.", "The rest of the states lies in shells that aren't named, such as most elements' outer s, or in no orbital, as between the atoms. Most metals' empty p shells aren't projected on, so their neighbours' counts and shares take in part of that weight.", "These states are calculated without spin–orbit coupling, which would split Os 5d and Ta 5d.", "The remaining notes are on the crystal's structure and ground state.", "In an intermetallic compound, boride, carbide or silicide of a transition metal, the gap in r²SCAN can be too wide as well as too narrow."], "values": {"filled_shells": {"Ta 5d": {"electrons_per_atom": 4.3, "centre_eV": -2.37, "lower_mark_eV": -5.1, "upper_mark_eV": -0.6}, "Os 5d": {"electrons_per_atom": 7.2, "centre_eV": -2.64, "lower_mark_eV": -4.5, "upper_mark_eV": -1.1}, "Al 3p": {"electrons_per_atom": 2.8, "centre_eV": -3.24, "lower_mark_eV": -6.1, "upper_mark_eV": -0.7}}, "shares_within_0.3_eV_of_the_valence_band_top_percent": {"Os 5d": 35, "Ta 5d": 31, "Al 3p": 20, "the rest": 14}, "shares_within_0.3_eV_of_the_conduction_band_bottom_percent": {"Ta 5d": 88, "Al 3p": 4, "Os 5d": 3, "the rest": 6}, "shares_of_the_highest_filled_state_percent": {"Os 5d": 38, "Ta 5d": 31, "Al 3p": 13, "the rest": 17}, "shares_of_the_lowest_empty_state_percent": {"Ta 5d": 97, "the rest": 3}}, "structure": {"cell": {"a": 6.279}, "sites": [["Mg", "4a", 0, 0, 0], ["Ta", "4c", 0.25, 0.25, 0.25], ["Os", "4b", 0.5, 0.5, 0.5], ["Al", "4d", 0.75, 0.75, 0.75]], "relaxed_in": "r²SCAN", "starting_structure": "a calculated one from the Open Quantum Materials Database"}, "ground_state": {"method": "r²SCAN", "program": "our DFT code", "energy_above_hull_meV_per_atom": 54, "magnetic_order": "none"}, "run_times": {"this_property": ["Our DFT code, r²SCAN single point with density of states (4 atoms, 8×8×8 k-mesh, 15×15×15 k-mesh for the density of states): 15 s on 4 vCPUs (Intel Xeon)."]}}